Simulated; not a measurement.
{"formula": "TaNi2P", "space_group": "Pnma", "property": "relaxed structure and formation energy", "method": {"name": "r²SCAN", "program": "dft", "known_error": "On compounds other than oxides and halides in our tests, it missed measured formation enthalpies by 0.06 eV per atom and volumes by 1.6% on average. Its competing phases and elements may have used any of our builds. Put on one zero, their energies agreed within 0.13 meV per atom in nine of ten, but about one magnetic run in fifty ended in another state."}, "notes": ["A learned potential took the relaxation's first steps, and DFT finished it. No distortion of lower symmetry was looked for, except any that an order of spins or orbitals brings, so the crystal may be unstable against one.", "The values with spin–orbit coupling rest on a further run, with no atom moved. All the others leave it out.", "The hull is built from a list of measured and predicted phases of these elements, in the same method. Most of those were relaxed by a learned potential and then loosely by DFT, which in a few left the potential's cell as it was.", "In our tests the cohesive energies of 22 transition metals missed by 0.4 eV per atom on average, and a compound carries its elements' errors in proportion.", "The states at the Fermi level are averaged over about 0.1 eV.", "A label such as Ni1 counts that element's sites, in the structure's order.", "The formation energy is relative to bcc Ta, ferromagnetic fcc Ni and black P (measured enthalpies usually start from red P or else from white P, which lies higher).", "Our list of phases has no other structure of this formula, so none was compared."], "values": {"formation_energy_eV_per_atom": -0.644, "energy_above_hull_meV_per_atom": 11, "cohesive_energy_eV_per_atom": 5.81, "band_gap_eV": 0.0, "states_at_fermi_level_per_eV_per_atom": 0.19, "unenhanced_sommerfeld_coefficient_mJ_per_K2_per_mol_of_atoms": 0.44, "density_g_per_cm3": 11.21, "volume_Å3_per_atom": 12.2, "magnetic_order": "none", "formation_energy_with_spin_orbit_eV_per_atom": -0.64, "band_gap_with_spin_orbit_eV": 0.0, "states_at_fermi_level_with_spin_orbit_per_eV_per_atom": 0.19, "dimensions_of_bonding": 3, "is_polar": false, "nearest_neighbours_Å": {"Ni–P": 2.23, "Ta–P": 2.55}, "neighbours": {"Ta": "4 P (2 at 2.55 and 2 at 2.63 Å), 9 Ni at 2.66 to 2.94 Å and 2 Ta at 3.23 Å [1 more P at 3.25 Å]", "Ni1": "3 P (1 at 2.23 and 2 at 2.25 Å), 5 Ni (2 at 2.54, 1 at 2.57 and 2 at 2.73 Å) and 4 Ta (2 at 2.66, 1 at 2.67 and 1 at 2.80 Å)", "Ni2": "2 P at 2.29 and 2.31 Å, 5 Ni (2 at 2.54, 1 at 2.57 and 2 at 2.59 Å) and 5 Ta (2 at 2.71, 1 at 2.76 and 2 at 2.94 Å)", "P": "5 Ni at 2.23 to 2.31 Å and 4 Ta (2 at 2.55 and 2 at 2.63 Å)"}, "lowest_mixture_of_other_formulas": [{"formula": "Ta5Ni4P4", "space_group": "I4/m", "share_of_atoms": 0.565, "formation_energy_eV_per_atom": -0.843, "structure_is_from": "the Materials Project"}, {"formula": "Ni3P", "space_group": "I-4", "share_of_atoms": 0.304, "formation_energy_eV_per_atom": -0.438, "structure_is_from": "the Materials Project"}, {"formula": "TaNi3", "space_group": "I4/mmm", "share_of_atoms": 0.13, "formation_energy_eV_per_atom": -0.341, "structure_is_from": "the Materials Project"}], "energy_above_that_mixture_meV_per_atom": 11}, "structure": {"cell": {"a": 5.956, "b": 3.637, "c": 9.011}, "sites": [["Ta", "4c", 0.2445, 0.25, 0.181], ["Ni", "4c", 0.3342, 0.25, 0.4716], ["Ni", "4c", 0.4449, 0.25, 0.9044], ["P", "4c", 0.0729, 0.25, 0.8381]], "relaxed_in": "r²SCAN", "before_relaxation": {"source": "a calculated one from the Alexandria database", "space_group": "Pnma", "cell": {"a": 6.008, "b": 3.655, "c": 9.121}, "sites": [["Ta", "4c", 0.2451, 0.25, 0.1818], ["Ni", "4c", 0.3359, 0.25, 0.4721], ["Ni", "4c", 0.4442, 0.25, 0.905], ["P", "4c", 0.0719, 0.25, 0.8367]]}}, "notes_on_the_results": {"notes": ["Through its 4 P, Ta shares edges with 4 Ta and 4 Ni, and corners with 4 Ta (Ta–P–Ta 140°) and 12 Ni. Through its 3 P, Ni1 shares edges with 2 Ta and 2 Ni, and corners with 8 Ta and 8 Ni (Ni–P–Ni 68 to 126°). Through its 2 P, Ni2 shares edges with 2 Ta, and corners with 4 Ta and 8 Ni (Ni–P–Ni 68 to 126°).", "The relaxed crystal is itself among the listed phases, one from Alexandria.", "No lower state came from starting with parallel spins.", "It has no gap, as the valence and conduction bands overlap, by at least 0.29 eV.", "With spin–orbit coupling it has no gap, as the valence and conduction bands overlap by at least 0.27 eV. Without it there is none, as they overlap by at least 0.29 eV. The two overlaps come from different k-points, so a change in them needn't all be the coupling's."]}, "run_times": {"relaxation_and_ground_state": ["The learned potential PET-OMat, first guess at the structure, which DFT may not use (16 atoms): 7 s on 4 vCPUs (AMD EPYC).", "r²SCAN single point, 2 runs (16 atoms): 16 s (168 k-points, light settings) and 17 s (48 k-points, spin-polarised) on 4 vCPUs (AMD EPYC).", "r²SCAN single point, 3 runs (16 atoms): from 11 s to 12 s (both of those: 168 k-points, spin-polarised, light settings) on 16 vCPUs (AMD EPYC), summing to 34 s.", "r²SCAN relaxation (16 atoms, 192 k-points, 6 steps): 15 s on 16 vCPUs (AMD EPYC).", "r²SCAN single point with band energies, 4 runs (16 atoms, 240 k-points): from 11 s (bands at 29 k-points) to 35 s (bands at 626 k-points) on 16 vCPUs (AMD EPYC), summing to 77 s.", "r²SCAN single point with density of states (16 atoms, 108 k-points, 864-point k-mesh for the density of states): 17 s on 16 vCPUs (AMD EPYC).", "r²SCAN+SOC single point with density of states (16 atoms, 108 k-points, 864-point k-mesh for the density of states): 58 s on 16 vCPUs (AMD EPYC).", "r²SCAN+SOC single point with band energies (16 atoms, 108 k-points, bands at 15 k-points): 22 s on 16 vCPUs (AMD EPYC).", "Together these used 62 vCPU-minutes."]}}